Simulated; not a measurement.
{"material": "amorphous SiO₂/largely crystalline HfO₂ with an oxide layer of 50% Ge and 50% In", "family": "dipole layers between amorphous silica and largely crystalline hafnia", "design": {"dopant": "In", "codopant": "Ge", "share": 50}, "added_cations_1e14_per_cm2": {"Ge": 3.63, "In": 3.63}, "method": "Learned potentials made this structure. NEP89 quenched the two films, and PET-MAD relaxed them, and then, with every mass set to 25 u, melted the middle of the stack at 5000 K, held it at 3200 K for 4.5 ps, cooled it to 1400 K in 9 ps and then to 100 K, and relaxed it. r²SCAN at 500 eV (PAW, Γ point, dipole correction) then relaxed it for up to 12 steps, towards 0.12 eV/Å. Atoms tagged 0 stayed where the potentials put them, and those tagged 2 moved as one body. The undoped stacks' and crystalline oxides' values were calculated beforehand in the DFT code, with the same PAW files. A threshold shift is the vacuum step of a blank, which is the same stack with a layer of HfO₂, less this stack's.", "check_against_measurements": "This method missed its check: for six elements, differences between mean shifts were 0.32 V off, where 0.25 was allowed and predicting no change gives 0.44. That supports a large change's direction, and not its size. The other quantities are unchecked. No measured shift was compared for Ge. No measured shift was compared for In.", "limits": "There is no silicon channel, gate metal or fixed charge, and the layer was put at the interface by hand. The potentials have no explicit long-range electrostatics. PET-MAD's energies favour large dipoles more than r²SCAN's do, so it probably exaggerates differences between layers. The slab's free faces can set its gap. The melt's height is fixed by an assumed volume for each oxide, which the added thickness mostly repeats.", "note": "This is one small glass. Its step scatters from glass to glass by 0.6 to 1.2 V, depending on the layer, so only the mean of many is a prediction. A state's shares are as the DFT code divides it among the atoms, and another division would give other shares.", "zero_of_the_shifts": "The blank only adds HfO₂ to HfO₂, which should shift nothing, yet its vacuum step lies 0.26 ± 0.05 V from that of the stack with no layer, for an unknown cause. So the zero of these shifts is unsure by about that much, and those from the blank were mostly more negative than the measured ones. This layer's mean shift is negative from the blank and positive from the stack with no layer, so the calculation doesn't show which way it moves a threshold.", "threshold_shift_of_all_cells_V": {"mean": -0.031, "standard_error": 0.067, "cells": 126, "mean_from_the_stack_with_no_layer": 0.234}, "r2SCAN": {"vacuum_step_hafnia_less_silica_eV": -2.809, "slab_gap_eV": 3.075, "highest_filled_state_shares": {"O": 0.96, "Si": 0.03, "Hf": 0.0, "Ge": 0.0, "In": 0.01}, "lowest_empty_state_shares": {"O": 0.55, "Si": 0.0, "Hf": 0.27, "Ge": 0.08, "In": 0.1}, "threshold_shift_V": 1.42, "largest_force_left_eV_per_angstrom": 0.259, "dopants": {"Ge": {"effective_coordination_number": 4.37, "oxygen_bond_angstrom": 1.784, "share_of_its_oxygens_on_Si": 0.06, "share_of_its_oxygens_on_Hf": 0.94}, "In": {"effective_coordination_number": 4.89, "oxygen_bond_angstrom": 2.117, "share_of_its_oxygens_on_Si": 0.24, "share_of_its_oxygens_on_Hf": 0.76}}, "Si_O_Si_bridges": 45, "oxygens_on_one_Si": 6, "O_O_bonds": 0}, "structure_from_the_learned_potentials": {"cell_angstrom": [10.5, 10.5, 29.0], "elements": "O O O Si O O Si Si O O O O O O Si O O Si Si O O O Si O O Si Si Si Si O O O Si Si O O O O O O O O O Si O Si O O O O O O Si Si Si O Si O Si O Si O O Si O Si Si O O O O O O O Hf O O O Hf O O O Hf O O O O Hf Hf Hf O Hf Hf Hf O Hf Hf O Hf O Hf Hf O O O Hf Hf O O O O O Hf O O O Hf O O O Hf Hf O Hf O Hf Hf O O O O O O O O O Hf O O O O O O O O O O Ge In Ge O O O In O Ge In O O O O O O O Ge In", "tags": "0010101110110011100001100000111101010111100011001100110001111111000011002121222112111212221121211121112122122111121222122221211111122211222212121111111111111111111111", "positions_angstrom": [[1.993, 1.491, 8.769], [4.124, 2.274, 7.372], [1.938, 8.297, 12.193], [9.264, 4.665, 5.848], [8.554, 9.636, 10.349], [5.684, 2.677, 5.341], [4.374, 9.914, 9.412], [3.725, 3.635, 11.182], [8.496, 1.606, 9.825], [8.797, 4.752, 7.403], [6.664, 6.464, 10.844], [1.006, 5.668, 9.485], [2.145, 7.383, 7.832], [10.11, 0.345, 8.525], [5.806, 5.228, 10.12], [0.44, 10.295, 11.369], [3.571, 3.44, 9.593], [0.971, 0.713, 7.762], [4.201, 2.12, 5.766], [4.209, 0.537, 5.404], [8.827, 8.846, 5.858], [3.764, 2.258, 12.032], [8.632, 0.143, 9.093], [0.707, 1.694, 6.479], [6.186, 9.282, 5.837], [2.077, 8.446, 6.6], [9.853, 7.606, 6.168], [4.667, 9.713, 6.225], [4.811, 1.032, 11.782], [9.288, 6.45, 14.237], [6.328, 7.125, 15.575], [6.435, 4.554, 8.808], [0.854, 7.152, 8.797], [9.252, 2.844, 10.618], [7.365, 2.613, 7.472], [5.24, 4.236, 11.294], [4.688, 10.034, 7.814], [2.86, 9.604, 9.977], [10.46, 5.316, 11.871], [0.662, 8.236, 9.944], [4.258, 10.255, 12.614], [10.065, 7.369, 7.794], [2.804, 2.816, 5.194], [7.881, 3.848, 8.389], [4.819, 0.772, 10.167], [7.743, 1.726, 12.832], [1.689, 9.894, 7.204], [1.978, 3.761, 7.47], [4.522, 6.249, 9.836], [4.697, 7.632, 12.225], [3.549, 8.567, 5.924], [7.71, 10.076, 7.861], [4.804, 8.867, 13.293], [0.943, 4.68, 10.806], [2.926, 2.761, 8.339], [8.186, 3.61, 5.175], [1.425, 3.113, 6.085], [5.39, 8.765, 9.933], [9.393, 9.851, 11.741], [8.688, 0.41, 12.74], [5.284, 7.396, 10.746], [8.635, 2.862, 12.094], [6.317, 1.438, 12.146], [1.584, 9.178, 10.911], [9.304, 6.249, 5.431], [7.235, 2.443, 5.849], [7.643, 9.903, 6.25], [7.726, 0.898, 5.559], [8.637, 4.056, 9.774], [2.423, 4.525, 11.548], [0.268, 4.088, 5.514], [0.856, 7.983, 5.616], [8.316, 4.851, 23.773], [2.205, 4.698, 18.985], [1.772, 3.098, 23.397], [4.088, 1.16, 20.149], [8.314, 1.351, 23.768], [0.3, 10.099, 22.011], [9.686, 8.348, 22.298], [6.542, 0.044, 19.18], [6.373, 9.13, 13.57], [0.298, 3.1, 22.009], [3.353, 9.252, 16.319], [5.346, 9.975, 16.577], [9.246, 1.288, 20.124], [3.023, 10.106, 21.813], [3.955, 8.426, 20.095], [1.772, 10.099, 23.399], [1.772, 6.597, 23.392], [7.023, 6.598, 23.4], [6.358, 2.643, 19.379], [0.341, 4.998, 18.466], [4.438, 8.351, 22.295], [0.397, 8.507, 18.517], [3.066, 8.351, 23.765], [10.179, 7.088, 15.869], [4.837, 5.938, 16.058], [4.381, 4.707, 20.177], [7.019, 3.098, 23.397], [4.335, 2.973, 18.072], [2.921, 2.922, 19.606], [8.268, 6.634, 19.645], [0.624, 1.35, 23.825], [1.351, 6.507, 14.519], [3.067, 4.848, 23.763], [9.686, 1.349, 22.297], [8.271, 9.988, 19.703], [5.875, 8.352, 23.825], [5.548, 3.098, 22.007], [1.466, 6.966, 19.172], [2.366, 0.322, 15.601], [9.631, 5.026, 20.136], [2.713, 2.21, 15.768], [3.025, 6.6, 21.809], [4.584, 2.064, 15.186], [5.551, 6.6, 22.01], [4.434, 1.348, 22.297], [0.625, 4.852, 23.823], [7.461, 2.271, 14.312], [8.274, 10.099, 21.814], [7.022, 10.099, 23.397], [9.684, 4.849, 22.298], [8.317, 8.349, 23.771], [5.382, 1.081, 18.043], [0.626, 8.346, 23.824], [3.413, 6.579, 19.196], [0.331, 1.356, 18.614], [3.965, 8.418, 14.618], [9.889, 3.164, 18.283], [6.755, 1.944, 16.885], [1.872, 2.263, 17.641], [8.273, 6.599, 21.815], [0.301, 6.598, 22.003], [5.874, 4.849, 23.822], [1.088, 8.405, 16.656], [7.147, 5.036, 19.26], [4.437, 4.849, 22.293], [5.872, 1.348, 23.824], [3.02, 3.094, 21.81], [3.065, 1.35, 23.773], [6.008, 4.422, 15.607], [8.27, 3.102, 21.813], [7.345, 8.147, 18.779], [5.553, 10.1, 22.004], [5.012, 5.605, 18.012], [3.618, 7.418, 17.335], [1.369, 1.876, 20.14], [6.202, 2.699, 15.425], [7.774, 7.767, 13.935], [1.589, 4.878, 15.086], [0.357, 3.148, 10.515], [9.51, 8.313, 20.188], [8.717, 8.479, 15.87], [0.386, 7.056, 12.702], [9.609, 6.712, 17.993], [3.192, 10.065, 19.848], [8.299, 3.181, 19.67], [1.464, 9.932, 19.392], [3.219, 4.748, 15.689], [9.327, 8.451, 12.546], [9.627, 10.166, 18.181], [3.58, 10.386, 18.122], [0.436, 5.174, 16.46], [1.394, 3.219, 14.63], [5.57, 4.159, 18.903], [6.899, 8.706, 16.786]]}, "structure_after_r2SCAN": {"cell_angstrom": [10.5, 10.5, 29.0], "elements": "O O O Si O O Si Si O O O O O O Si O O Si Si O O O Si O O Si Si Si Si O O O Si Si O O O O O O O O O Si O Si O O O O O O Si Si Si O Si O Si O Si O O Si O Si Si O O O O O O O Hf O O O Hf O O O Hf O O O O Hf Hf Hf O Hf Hf Hf O Hf Hf O Hf O Hf Hf O O O Hf Hf O O O O O Hf O O O Hf O O O Hf Hf O Hf O Hf Hf O O O O O O O O O Hf O O O O O O O O O O Ge In Ge O O O In O Ge In O O O O O O O Ge In", "tags": "0010101110110011100001100000111101010111100011001100110001111111000011002121222112111212221121211121112122122111121222122221211111122211222212121111111111111111111111", "positions_angstrom": [[1.993, 1.491, 8.769], [4.124, 2.274, 7.372], [2.102, 8.292, 12.176], [9.264, 4.665, 5.848], [8.657, 9.612, 10.385], [5.684, 2.677, 5.341], [4.485, 9.935, 9.426], [3.782, 3.632, 11.184], [8.544, 1.581, 9.882], [8.797, 4.752, 7.403], [6.768, 6.471, 10.802], [1.007, 5.686, 9.517], [2.145, 7.383, 7.832], [10.11, 0.345, 8.525], [5.841, 5.279, 10.111], [0.587, 10.307, 11.356], [3.588, 3.402, 9.609], [0.971, 0.713, 7.762], [4.201, 2.12, 5.766], [4.209, 0.537, 5.404], [8.827, 8.846, 5.858], [3.894, 2.272, 12.075], [8.65, 0.119, 9.112], [0.707, 1.694, 6.479], [6.186, 9.282, 5.837], [2.077, 8.446, 6.6], [9.853, 7.606, 6.168], [4.667, 9.713, 6.225], [4.983, 1.079, 11.819], [9.784, 6.745, 14.631], [7.045, 7.604, 16.071], [6.442, 4.581, 8.799], [0.854, 7.152, 8.797], [9.308, 2.858, 10.602], [7.365, 2.613, 7.472], [5.28, 4.268, 11.273], [4.688, 10.034, 7.814], [2.986, 9.619, 10.003], [10.57, 5.392, 11.969], [0.748, 8.264, 9.932], [4.578, 10.319, 12.759], [10.065, 7.369, 7.794], [2.804, 2.816, 5.194], [7.881, 3.848, 8.389], [4.957, 0.779, 10.216], [7.928, 1.766, 12.84], [1.689, 9.894, 7.204], [1.978, 3.761, 7.47], [4.572, 6.342, 9.922], [4.956, 7.729, 12.312], [3.549, 8.567, 5.924], [7.71, 10.076, 7.861], [5.228, 8.937, 13.366], [0.991, 4.729, 10.855], [2.926, 2.761, 8.339], [8.186, 3.61, 5.175], [1.425, 3.113, 6.085], [5.529, 8.81, 9.951], [9.553, 9.861, 11.742], [8.864, 0.457, 12.723], [5.434, 7.454, 10.792], [8.76, 2.932, 12.106], [6.466, 1.561, 12.212], [1.701, 9.164, 10.9], [9.304, 6.249, 5.431], [7.235, 2.443, 5.849], [7.643, 9.903, 6.25], [7.726, 0.898, 5.559], [8.64, 4.041, 9.772], [2.485, 4.523, 11.562], [0.268, 4.088, 5.514], [0.856, 7.983, 5.616], [9.254, 5.125, 24.154], [3.122, 4.924, 19.346], [2.71, 3.372, 23.778], [5.04, 1.417, 20.542], [9.252, 1.626, 24.15], [1.238, 10.374, 22.393], [10.625, 8.623, 22.679], [7.732, 0.352, 18.923], [6.806, 9.162, 13.529], [1.236, 3.375, 22.391], [4.376, 9.505, 16.569], [6.248, 10.356, 16.644], [10.166, 1.55, 20.519], [3.961, 10.38, 22.195], [4.903, 8.678, 20.466], [2.71, 10.374, 23.78], [2.711, 6.872, 23.774], [7.961, 6.873, 23.782], [7.322, 2.87, 19.678], [1.27, 5.312, 18.833], [5.376, 8.625, 22.676], [1.324, 8.747, 18.841], [4.005, 8.625, 24.146], [10.874, 7.344, 16.177], [5.673, 6.244, 16.376], [5.326, 5.01, 20.568], [7.957, 3.373, 23.779], [5.246, 3.275, 18.53], [3.852, 3.183, 20.03], [9.178, 6.915, 20.05], [1.562, 1.624, 24.206], [1.826, 6.678, 14.663], [4.005, 5.123, 24.145], [10.624, 1.624, 22.679], [9.188, 10.267, 20.062], [6.813, 8.627, 24.207], [6.486, 3.372, 22.388], [2.375, 7.193, 19.522], [3.184, 0.46, 15.946], [10.567, 5.308, 20.52], [3.388, 2.35, 16.085], [3.963, 6.875, 22.19], [5.338, 2.365, 15.959], [6.489, 6.875, 22.392], [5.372, 1.623, 22.679], [1.564, 5.126, 24.204], [7.779, 2.239, 14.373], [9.212, 10.374, 22.195], [7.96, 10.374, 23.779], [10.622, 5.124, 22.679], [9.255, 8.624, 24.152], [6.325, 1.498, 18.119], [1.564, 8.621, 24.205], [4.336, 6.836, 19.528], [1.269, 1.597, 19.023], [4.596, 8.545, 14.839], [10.871, 3.439, 18.703], [7.699, 2.529, 17.086], [2.786, 2.448, 17.986], [9.211, 6.874, 22.196], [1.239, 6.873, 22.385], [6.812, 5.123, 24.203], [1.825, 8.571, 16.971], [8.045, 5.306, 19.699], [5.376, 5.123, 22.674], [6.81, 1.623, 24.205], [3.958, 3.369, 22.192], [4.003, 1.625, 24.154], [6.775, 4.788, 15.608], [9.208, 3.377, 22.195], [8.134, 8.418, 19.355], [6.491, 10.375, 22.386], [5.911, 5.821, 18.317], [4.504, 7.738, 17.719], [2.314, 2.104, 20.537], [6.95, 3.064, 15.616], [8.322, 8.167, 14.354], [2.357, 5.201, 15.398], [0.398, 3.21, 10.53], [10.435, 8.607, 20.553], [9.469, 8.835, 16.233], [0.629, 7.064, 12.875], [10.438, 6.998, 18.371], [4.196, 10.33, 20.147], [9.243, 3.464, 20.033], [2.473, 10.168, 19.67], [3.984, 5.29, 15.941], [9.588, 8.52, 12.652], [10.568, 10.417, 18.594], [4.67, 10.629, 18.446], [1.285, 5.483, 16.834], [2.198, 3.524, 14.998], [6.496, 4.424, 19.298], [7.765, 9.126, 17.345]]}, "run_times": ["melt and quench of 2 cells with the learned potential PET-MAD, 64 runs (166 atoms): 2,093 to 8,731 s each on 4 vCPUs (AMD EPYC, Intel Xeon).", "r²SCAN relaxation, 128 runs (166 atoms): 123 to 1,197 s each on 16 vCPUs (AMD EPYC, Intel Xeon).", "HSE06 single point, 4 runs (166 atoms): 577 to 977 s each on 16 vCPUs (AMD EPYC, Intel Xeon)."]}